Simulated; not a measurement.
{"formula": "SrAu4In5", "space_group": "C2/m", "property": "Bader charges", "method": {"name": "r²SCAN, with Bader's analysis of the density", "program": "our DFT code", "known_error": "In our tests on over 100 crystals, our DFT code's and VASP's mean charges of an element differed by 0.01 e in the median, and by about 0.3 e at most, in perchlorates, where our DFT code's match a calculation with all the electrons."}, "notes": ["Sites are numbered by element in the order of the structure's list, and are given only where an element's atoms differ by 0.05 e or more.", "A Bader charge is not an oxidation state: in a salt it's usually smaller, and in an alloy it also counts how the atoms share the space.", "Our own script averages the atoms' charges, and gives any maximum of the density on a bond between two like atoms of a non-metal or metalloid to those atoms.", "Electrons between the atoms, as in an electride, count as an atom's unless the density has a maximum there.", "The values leave out spin–orbit coupling."], "values": {"mean_charges_e": {"Sr": 1.46, "Au": -0.97, "In": 0.49}, "charges_of_unlike_sites_e": {"Au1": -1.0, "Au2": -0.94, "In1": 0.58, "In2": 0.38, "In3": 0.54}, "mean_basin_volumes_Å3": {"Sr": 20.0, "Au": 29.0, "In": 23.0}}, "structure": {"cell": {"a": 14.601, "b": 4.631, "c": 8.031, "beta": 112.36}, "sites": [["Sr", "2a", 0, 0, 0], ["Au", "4i", 0.2344, 0, 0.2453], ["Au", "4i", 0.4718, 0, 0.2953], ["In", "2c", 0, 0, 0.5], ["In", "4i", 0.3128, 0, 0.979], ["In", "4i", 0.3267, 0, 0.6125]], "relaxed_in": "r²SCAN", "starting_structure": "a calculated one from the Alexandria database"}, "ground_state": {"method": "r²SCAN", "program": "our DFT code", "energy_above_hull_meV_per_atom": 88, "magnetic_order": "none"}, "run_times": {"this_property": ["Our DFT code, r²SCAN single point with Bader charges (10 atoms, 432 k-points): 9 s on 16 vCPUs (AMD EPYC)."]}}